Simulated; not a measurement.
{"formula": "La3CuGeSe7", "space_group": "P6_3", "property": "relaxed structure and ground state", "method": {"name": "BEEF-vdW", "program": "VASP 6.6.1", "in_general": "The crystal is relaxed with density functional theory in VASP, a plane-wave PAW code, using BEEF-vdW, a nonlocal van der Waals functional that was trained on molecules, solids and surfaces, with spin. DFT starts from a learned potential's guess (PET-MAD or PET-OMat) where that lies near the starting structure, and from the starting structure too where the guess goes far. A few collinear magnetic orders are tried wherever a moment survives, and the relaxation keeps the starting symmetry unless such an order lowers it. All this is at 0 K, for perfectly ordered crystals, without zero-point energy, spin–orbit coupling or a Hubbard U. VASP gives the energies, forces and stresses, and our own optimiser moves the atoms and the cell, with the stress corrected for the finite cutoff."}, "structure": {"cell": {"a": 10.847, "c": 6.273}, "sites": [["La", "6c", 0.1312, 0.3556, 0], ["Cu", "2a", 0, 0, 0.0344], ["Ge", "2b", "1/3", "2/3", 0.4149], ["Se", "2b", "1/3", "2/3", 0.7927], ["Se", "6c", 0.0941, 0.2541, 0.5205], ["Se", "6c", 0.1002, 0.5792, 0.2609]], "relaxed_in": "BEEF-vdW", "starting_structure": "a measured one from the Crystallography Open Database", "before_relaxation": {"space_group": "P6_3", "cell": {"a": 10.725, "c": 6.133}, "sites": [["La", "6c", 0.1296, 0.3563, 0], ["Cu", "2a", 0, 0, 0.0308], ["Ge", "2b", "1/3", "2/3", 0.4151], ["Se", "2b", "1/3", "2/3", 0.794], ["Se", "6c", 0.0925, 0.2543, 0.5158], ["Se", "6c", 0.1014, 0.5807, 0.2646]]}}, "values": {"volume_Å3_per_atom": 26.63, "density_g_per_cm3": 5.75, "formation_energy_eV_per_atom": -1.431, "band_gap_eV": 1.21, "least_direct_gap_eV": 1.24, "magnetic_order": "none"}, "measured": ["Measured at an unlisted temperature: a = 10.725 Å and c = 6.133 Å (Journal of Alloys and Compounds 335, 5, 2002; COD 1531982). The relaxed volume is 4.6% larger. In the measured cell, the relaxed fractional coordinates put every atom within 0.04 Å of its measured place."], "notes_on_the_results": {"notes": ["Relaxed La₃CuGeSe₇: space group P6_3, 24 atoms in the primitive cell, 26.63 Å³ per atom, 5.75 g/cm³", "Neighbours: La has 8 Se at 3.01 to 3.40 Å and 1 Cu at 3.38 Å. Cu has 3 Se at 2.42 Å, 2 Cu at 3.14 Å and 3 La at 3.38 Å [CuSe₃ trigonal plane]. Ge has 4 Se (1 at 2.37 and 3 at 2.41 Å) [GeSe₄ tetrahedron, angles 105 to 114°]. Se1 has 1 Ge at 2.37 Å and 3 La at 3.24 Å. Se2 has 1 Cu at 2.42 Å and 4 La at 3.01 to 3.40 Å. Se3 has 1 Ge at 2.41 Å and 3 La (1 at 3.08, 1 at 3.18 and 1 at 3.29 Å). The shortest La–Ge distance is 3.95 Å.", "Formation energy: −1.431 eV per atom, from double hcp La (space group P6_3/mmc), fcc Cu (space group Fm-3m), Ge (space group Fd-3m) and trigonal Se (space group P3_121).", "Magnetism: no moments survive from a start with parallel spins.", "Band gap (BEEF-vdW): 1.21 eV, indirect, from a point near k = (0, 0, 0.14) to a point near k = (0, 0, 0.35). At their nearest, the two edges' k-points lie 0.21 Å⁻¹ apart. The least direct gap is 1.24 eV, at a point near k = (0, 0, 0.33). Here k is in the reciprocal axes of the conventional cell."]}, "run_times": {"this_calculation": ["The learned potential PET-MAD, first guess at the structure, which DFT may not use (24 atoms): 16 s on 4 vCPUs (Intel Xeon).", "VASP, BEEF-vdW single point, 2 runs (24 atoms): 1.7 min (12 k-points, spin-polarised, light settings) and 3.5 min (45 k-points) on 32 vCPUs.", "The learned potential PET-OMat, finite-difference Hessian to precondition DFT's relaxation (24 atoms): 13 s on 4 vCPUs (AMD EPYC).", "VASP, BEEF-vdW relaxation (24 atoms, 12 k-points, 5 steps): 8.0 min on 32 vCPUs (AMD EPYC).", "VASP, BEEF-vdW single point with band energies (24 atoms, 36 k-points, bands at 56 k-points): 42 min on 32 vCPUs (AMD EPYC).", "Together these used 30 vCPU-hours."]}}